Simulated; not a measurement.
{"formula": "Ra2LaWO6", "space_group": "R-3m", "property": "refractive index and optical absorption", "method": {"name": "r²SCAN+U by independent particles, moved to HSE06's gap, without excitons, local fields, phonons or spin–orbit coupling", "program": "dft", "known_error": "We have no test on magnets, and in our tests on 54 other crystals with direct gaps over 1.2 eV, it missed the refractive index measured below the gap by 3% on average."}, "notes": ["In a magnet one shift for all transitions is crude, and those within an ion's own shell, which colour many such crystals, are missing. If p, d or f levels of W form a band edge, spin–orbit coupling mixes them, which can brighten a weak or forbidden transition, though not one that parity forbids. r²SCAN+U misplaces the f levels of La, so the transitions from or to them are unreliable.", "Spin–orbit coupling, which is left out, may change the gap and this spectrum.", "The onsets share the error of HSE06's gap. In our one test on a magnet of a 4d or 5d metal HSE06's gap was about 2 eV wider than the measured one, and in 44 magnetic insulators of 3d metals it missed by 0.7 eV on average.", "The remaining notes are on the crystal's structure and ground state.", "Nearly all the compounds of Ra from which the hull is built are copies of like elements' compounds, so a missing competing phase is likelier than usual.", "The gap in r²SCAN+U may be too narrow, but a U on Mo or W can also open a gap in a crystal that is really a metal.", "The magnetic orders were compared without spin–orbit coupling, which is strong on W, and can change which is lowest.", "r²SCAN+U can choose the wrong magnetic order, or give one to a crystal that really has none.", "A U can give moments to a compound with one d electron that really has none, as it does the metal SrVO₃, and VO₂, whose ions really pair.", "With a U, an order of the d orbitals can distort a crystal far more than it really does."], "caution": "Some of these results are doubtful; see the notes after them.", "structure": {"cell": {"a": 6.209, "c": 14.913}, "sites": [["Ra", "6c", 0, 0, 0.2514], ["La", "3a", 0, 0, 0], ["W", "3b", 0, 0, 0.5], ["O", "18h", 0.1528, 0.8472, 0.5746]], "relaxed_in": "r²SCAN+U (U = 3 eV on W)", "starting_structure": "a guess, made by putting other elements into another crystal's structure, with its cell estimated from like compounds, by learned potentials and a fit to DFT's volumes"}, "values": {"refractive_index_at_long_wavelengths": 2.32, "electronic_permittivity": 5.38, "refractive_index_at_589_nm": 2.09, "birefringence_at_long_wavelengths": 0.086, "birefringence_at_589_nm": 0.012, "abbe_number": null, "onset_of_direct_absorption_at_1_per_μm_eV": 1.21, "onset_above_band_gap_eV": 0.34, "onset_of_direct_absorption_at_10_per_μm_eV": 1.27, "direct_absorption_at_589_nm_per_μm": 1.2, "efficiency_of_an_ideal_solar_cell_0.5_μm_thick_by_direct_absorption_percent": 16.7}, "ground_state": {"method": "r²SCAN+U", "program": "dft", "energy_above_hull_meV_per_atom": 8, "magnetic_order": "antiferromagnetic", "kind_of_order_is_decided_in_this_method": false}, "notes_on_the_results": {"notes": ["Every transition is moved down by 0.19 eV, which makes the least direct gap 1.21 eV, as in HSE06. The band gap in HSE06 is 0.87 eV, and without phonons nothing is absorbed between the two.", "The transition across r²SCAN+U's least direct gap is weak: its Kane energy 2|p|²/m is 0.19 eV, as a mean over polarisations (0.01 across c and 0.53 along c). No transition at that point up to 3.0 eV higher has a mean Kane energy of 1 eV. But absorption is strong just above that gap, so the transition across the least direct gap doesn't describe the edge.", "The polarisations' onsets lie close together: their spread, from where one reaches 1 per μm to where all do, is 0.02 eV.", "Up to 8 eV, the mean ε₂, smoothed by 0.1 eV, has 5 peaks, of which the lowest in energy and the most prominent are 3.1 at 1.3 eV, 5.0 at 5.0 eV, 5.1 at 6.5 eV and 4.7 at 7.3 eV.", "Light of 589 nm lies above the direct gap, so the index there is the real part of a complex one, which we haven't tested and which can change fast with the wavelength. The mean index rises by 0.2971 from 656 to 486 nm, for an Abbe number of 3.7, which doesn't count, since the crystal absorbs at or near those wavelengths.", "Sunlight (AM1.5G) offers 52.1 mA/cm² above the band gap of 0.87 eV, of which a film 500 nm thick on a mirror, with no reflection at its front, absorbs 31.9 by direct transitions. With only the radiative loss of a perfect absorber with that gap, a film's efficiency would be 16.7%. With so indirect a gap a real film also absorbs with a phonon's help, as silicon does, and could be far more efficient.", "The order of its spins splits polarisations that the given structure makes alike, so the spread of the onsets is unsure, and the birefringence may owe something to that order.", "HSE06 can hold up moments and open a false gap in a compound of a 4d or 5d metal that is really a metal, as many ruthenates and molybdates are.", "The remaining notes are on the crystal's structure and ground state.", "The crystal's relaxation began in space group Fm-3m with 10 atoms in the primitive cell, and didn't keep that symmetry.", "The lowest calculated mixture of competing phases rests on the fitted energy of W, with which that metal's compounds are usually off by 0.1 eV for each of its atoms, and seldom by over 0.3. Alloys and other metal-rich compounds of W are left out in r²SCAN+U, and one of them might lower the mixture.", "The magnetic order is undecided, since the lowest states are too close to rank with confidence.", "The gap depends on the order: in r²SCAN+U and on the same k-points, another state, with a net moment of 1.0 μB per formula unit, has a gap that is 0.17 eV narrower."]}, "run_times": {"this_property": ["HSE06 single point with band energies, 2 runs (20 atoms, 18 k-points, bands at 7 k-points, spin-polarised): 69 to 89 s each on 32 vCPUs (Intel Xeon).", "PBEsol+U single point, 2 runs (20 atoms, 15 k-points, spin-polarised): 28 to 29 s each on 4 vCPUs (Intel Xeon).", "PBEsol+U search for the lowest filling of the orbitals (20 atoms, 15 k-points, spin-polarised, light settings): 4.2 min on 4 vCPUs (Intel Xeon).", "r²SCAN+U single point with independent-particle optics, 2 runs (20 atoms, 108 k-points, spin-polarised): 53 s (1 k-point for the optics, 81 empty bands) and 3.5 h (122 empty bands, k·p interpolation between the k-points) on 16 vCPUs (Intel Xeon).", "Together these used 58 vCPU-hours."]}}